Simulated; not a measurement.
{"formula": "Sn3GeO8", "space_group": "Immm", "property": "point defect", "of": {"defect": "interstitial Sn"}, "method": {"name": "HSE06 supercell at one k-point, with the atoms relaxed from where r²SCAN left them after a search in PBEsol, and corrected for its size, with r²SCAN's changes of energy in a larger supercell of 252 atoms", "program": "VASP 6.6.1, with our DFT code for the band gap and the permittivities, and pydefect 0.10.1 for the correction", "known_error": "This sort of defect wasn't checked systematically, but donors' levels deeper than 0.1 eV were 0.3 eV from measured ones on average, and anion vacancies' 0.5 eV; those tests had no larger supercell and no relaxation in the hybrid."}, "notes": ["Charges from +4 to 0 were calculated, in a supercell of 96 atoms whose images lie 11.2 Å apart. There, at one mean-value k-point, away from Γ, VASP relaxed 34 defect structures with PBEsol, and then, with r²SCAN, the best at each charge that the defect held. A relaxation stops, often at its first step in the second functional, once it is predicted to gain under 4 meV more in the first or 8 meV in the second, and that gain is counted. One that runs out of steps may have up to 50 meV left. The size correction (after Kumagai and Oba) uses a static permittivity of 10.2 to 13.8 by axis.", "Each charge's spin was chosen in PBEsol, at a k-point that splits degenerate levels, so a higher one may be the true one. Only its likeliest places were calculated, so a lower one may have been missed. Only the nearest neighbours are listed, so longer bonds may be left out.", "The remaining notes are on the crystal's structure and ground state.", "The gap of an oxide of Zn, Cd, In or tetravalent Sn in r²SCAN is often half the real one."], "caution": "Some of these results are doubtful; see the notes after them.", "structure": {"cell": {"a": 6.239, "b": 6.609, "c": 6.627}, "sites": [["Sn", "2a", 0, 0, 0], ["Sn", "4f", 0.2494, 0.5, 0], ["Ge", "2b", 0, 0.5, 0.5], ["O", "4g", 0, 0.3028, 0], ["O", "4h", 0, 0.2028, 0.5], ["O", "8m", 0.2675, 0, 0.1874]], "relaxed_in": "r²SCAN", "starting_structure": "an ordered model of a disordered alloy, made by putting other elements into a structure from the Materials Project or the Crystallography Open Database and relaxing it with the learned potential PET-OMat"}, "values": {"host_band_gap_eV": 2.89, "stable_charges": [4, 2, 1, 0], "further_charges_may_be_stable": true, "transition_levels": [{"charges": "+4/+2", "above_valence_band_eV": 1.82, "below_conduction_band_eV": 1.08}, {"charges": "+2/+1", "above_valence_band_eV": 2.81, "below_conduction_band_eV": 0.08, "kind": "shallow donor"}, {"charges": "+1/0", "above_valence_band_eV": 2.87, "below_conduction_band_eV": 0.02, "kind": "shallow donor"}]}, "ground_state": {"method": "r²SCAN", "program": "our DFT code", "energy_above_hull_meV_per_atom": 35, "magnetic_order": "none"}, "notes_on_the_results": {"notes": ["VASP then relaxed the perfect cell and five of the defect's structures in HSE06, on the same lattice. The perfect cell's atoms moved by up to 0.01 Å, which gained 0.01 eV, and the defect's structures were given the same moves beforehand. The valence-band top is the perfect cell's highest level, moved by r²SCAN's step from its k-point to the true top. The gap of 2.89 eV is HSE06's by our DFT code on r²SCAN's structure, plus the 0.02 eV by which relaxing widened it at the cell's k-point. These values leave out spin–orbit coupling, which hardly changes the ground state's gap.", "With r²SCAN, VASP also relaxed the states that are stable or nearly so in a larger supercell, of 252 atoms whose images lie 14.6 Å apart, and corrected them likewise. That changed their energies by −0.15 eV at +4, −0.26 eV at +3 and −0.31 eV at +2. HSE06 wasn't run in that cell, and its energies at those charges are given the same changes.", "As the Fermi level rises through the gap, the defect's charge goes from +4 to +2, then +1, then 0. (+4/+2) lies 1.82 eV above the valence-band top and 1.08 eV below the conduction-band bottom. It takes more than one electron at once (negative U), and there the charge +3 lies 0.16 eV higher. (+2/+1) is shallow: no deeper state of its electron was found, and a hydrogen-like model with a calculated band mass of 0.23 free-electron masses binds it by roughly 0.081 eV. (+1/0) is shallow: no deeper state of its electron was found, and a hydrogen-like model with a calculated band mass of 0.23 free-electron masses binds it by roughly 0.02 eV. No negative state was found to be stable in the gap.", "Counting from the valence-band top, the study from r²SCAN's energies, in HSE06's gap of 2.87 eV on r²SCAN's structure, has (+4/+2) at 1.85 eV; (+2/+1) shallow, about 0.081 eV from the conduction-band bottom by a hydrogen-like model; (+1/0) shallow, about 0.02 eV from the conduction-band bottom by a hydrogen-like model.", "At a charge of +2, it has 4 O at 1.95 to 2.11 Å, and one Ge atom has moved 1.3 Å away from it. At a charge of +4, it has 6 O at 1.96 to 2.08 Å.", "In HSE06 some of the charge is in a band at a charge of +1, so that state is left out.", "The defect's own relaxation in HSE06 gained 0.07 eV at +4, 0.05 eV at +3 and 0.03 eV at +2.", "The following capture's numbers are only for information, and aren't settled, since one of its two states isn't counted as stable. At a charge of +2 the defect can capture a hole from the valence-band top, which frees 1.66 eV. The atoms then move, by 2.1 amu^½ Å in mass-weighted distance, and give 1.05 eV to phonons, so the emission peaks at 0.61 eV. Of that relaxation, 0.28 eV is the correction for the cell's size, mostly for the ions' polarisation beyond it. The motion and its forces are only those within the cell. By the forces that set off that motion, the phonons' mean energy is 65 meV, and so the Huang–Rhys factor is 16. That makes the band 0.62 eV wide at half its height in the cold, and 0.67 eV at 300 K. The two states' parabolas cross 0.09 eV up, which is the classical barrier to capture without light. Any error in HSE06's gap passes into these energies. This capture is at the level (+3/+2), 1.66 eV above the valence-band top and 1.24 eV below the conduction-band bottom. That isn't among the levels above, since the state at a charge of +3 misses being stable by 0.16 eV where it comes nearest. In that state, with one unpaired electron and 38% of the atoms' spin on one Sn and one Ge, it has 4 O at 1.93 to 2.08 Å, and one Ge atom has moved 1.4 Å away from it.", "At a charge of +4 at least one starting structure didn't settle, or rearranged the whole cell, and is left out. No run was made at a negative charge, since the search stops where PBEsol shows no level of the defect's own for more electrons, so such a state isn't ruled out.", "These further numbers aren't settled. A state at a charge of +1 isn't counted, since some of the charge is in a band. If it is counted, then by HSE06's own states, at +4, +3, +2 and +1, (+2/+1) lies 1.08 eV inside the conduction band. The energy of so spread an electron depends on the cell. At its one k-point, the perfect crystal's lowest empty level lies 1.04 eV above the conduction-band bottom, and the electron gains up to 0.12 eV by exchange with itself.", "A shallow level's depth isn't the hybrid's own, since the model takes its mass and permittivity from the study in r²SCAN. HSE06 often makes so wide a gap too narrow, by a few tenths of an eV or, in the widest, by over 2 eV, so levels may lie further from one edge or both than is given, and one just inside the true gap may be missed."]}, "run_times": {"this_property": ["Our DFT code, r²SCAN single point (12 atoms, 4×4×4 k-mesh): 4 s on 4 vCPUs (AMD EPYC).", "Our DFT code, HSE06 single point (12 atoms, 4×4×4 k-mesh): 16 s on 16 vCPUs (AMD EPYC).", "Our DFT code, r²SCAN single point with band energies (12 atoms, 5×5×5 k-mesh, bands at 4 k-points): 7 s on 4 vCPUs (AMD EPYC).", "Our DFT code, r²SCAN DFPT Γ-point phonons, permittivity and Born charges with their ground state (12 atoms, 108 k-points, further k-points of its own for the field's response): 29 s on 16 vCPUs (AMD EPYC).", "pydefect, finite-size charge corrections, 44 runs: 2 to 3 s each on 4 vCPUs, summing to 93 s.", "Its runs, timed or not, include those on the perfect crystal, and the semilocal search for the defect's structures."]}}